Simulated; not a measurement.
{"title": "A matched pair for the selective deposition of SiO₂: SiH₃(NiPr₂), with aniline as the inhibitor, on Ru(0001) and on SiO₂", "precursor": "SiH₃(NiPr₂) [(diisopropylamino)silane]", "inhibitor": "aniline", "co-reactant": "H₂O [water]", "series": ["Selective deposition: SiH₃(NiPr₂) [(diisopropylamino)silane], after aniline, on two surfaces. The first is each member in turn, and the second is amorphous SiO₂ with 4.1 OH per nm²", "Selective deposition: each precursor, after aniline, on two surfaces. The first is bare Ru(0001), and the second is amorphous SiO₂ with 4.1 OH per nm²"], "method": "Plane-wave PAW DFT, on periodic slabs. Learned potentials quenched any glass and proposed the poses and paths, and r²SCAN+rVV10 refined the lowest, so it gives the structures, bond lengths and charges. The other functionals' energies are single points on those structures, with hybrids only where the slab has a gap. A lower pose or path may exist, and only a few sorts of first reaction were searched. On a layer those were up to three sorts at what is left of the surface, and one attack on the inhibitor.", "known_errors": "Such calculations failed our test of whether they predict a measured selectivity. A kinetic rule, which we fixed beforehand, turned their energies into a call of growth on one surface, on the other, or with no selectivity. It was right for 22 of 50 published cases (44%), where always saying “no selectivity” is right for 25. Of the 25 selective cases it got 6 and had 3 backwards, and it called 9 of the other 25 selective. Where all the functionals agreed it was right for 19 of 38. On 24 further cases it got 11, as does that same guess. This tests the slabs, the energies and that rule together, and says nothing of any one energy's accuracy. The simpler comparisons of rates that are given here weren't tested themselves, and neither they nor the methods' agreement should be read as a forecast of whether or where a film grows. Each surface is one small, ideal patch, which is taken to stay as it is. A rate is that of the most reactive site that was found, however scarce, so a face with few such sites can seem as reactive as one with many. Steps, grain boundaries, dirt, later reactions, the precursor's decomposition in the gas and the growth of nuclei are left out, so a ratio of first steps' rates isn't a film's selectivity. This method's transition states missed our check against measurements: r²SCAN+rVV10 put 18 of 19, mostly of small molecules on silicon and metals, lower against the gas than experiments do, and was off by 0.38 eV on average (76% of their mean size, or 3.7 decades in a rate at 250 °C), and rev-vdW-DF2 by 0.30 eV (59%). A second check judged r²SCAN+rVV10's mean errors by pass marks that we fixed beforehand. Its measurements are mostly of small molecules, and its desorptions mostly of weakly bound ones, near 200 K. The 55 free-energy barriers to desorption from metals were 22% off, mostly too high, which passes, but is no better than guessing one value for all (rev-vdW-DF2 was 30% off, mostly too low, and misses). Without Au and Ag r²SCAN+rVV10's error is 32%, which would miss. The 31 on bare oxides and graphite were 18% off, which passes (rev-vdW-DF2 was 29% off, and misses). The 20 prefactors of desorption were 1.5 decades off, mostly too high, which only just passes, but is no better than guessing one value for all. The 16 free-energy barriers to a first reaction on metals were 26% off, mostly too low, which misses (rev-vdW-DF2 was 26% off, mostly too low, and misses). The 14 free-energy barriers to a layer's decomposition on metals were 51% off, mostly too high, which misses, and is no better than guessing one value for all (rev-vdW-DF2 was 50% off, and misses). The worst was four times too high, in a perfect layer that left its fragments no free site, and 3 more layers gave no value. The 10 chances that a precursor reacts at a collision were 4.2 decades off, too high in 8, which misses, and is no better than guessing one value for all (rev-vdW-DF2 was 4.0 decades off, too high in 8, and misses). About half of those references are our estimates from the dose that saturates a face, whereas the calculation is for its best site. The 12 chances that H₂ or CH₄ reacts at a collision with a metal were 1.6 decades off, too high in 12, which passes (rev-vdW-DF2 was 1.0 decades off, too high in 10, and passes). The 43 full layers' densities were 27% off, which misses. On metals the outcome was right for 42 of 43 molecules that react on heating, and 18 of 27 that leave whole, which misses. Another 5 of its slowest cases hadn't ended. No rate was checked for a precursor of Mo, Ru or Hf, on a native oxide, or for any precursor on a layer. The SiO₂ slab isn't in its lowest form. The values here count from the slab as it was prepared, unless they say otherwise.", "definitions": "Energies are electronic ones, in eV, with no zero-point term. A binding energy, a top and a reaction energy count from the surface and the molecule apart, and are negative where they lie lower. A reaction's top is its highest saddle, or what stands in for one, and its products may lie higher still. Its barrier is that top above the whole molecule's bound state, as it's given. No barrier was searched between that state and the gas or a path's start, so the desorption barrier is taken as the binding's size. A reaction's values are those of the site where its path was followed, and its product may lie lower at another. A table of the fastest reaction's rates takes each method's own fastest at each temperature. But on a layer each reaction's way in from the gas was followed too, and gives the top where it's the harder step. A layer's loss counts from the intact layer, with any co-reactant apart. It's that of one of the better-held molecules, so a weaker one may go sooner, and the last ones later. A method that has no value for it is given r²SCAN+rVV10's in the fates. Those and the uptakes are a freshly dosed layer's, before any co-reactant. A star marks what is bound to the surface, and ·H a molecule or ligand that has taken up a hydrogen.", "rates": {"about": "Rates are by transition-state theory, from each named method's energies on r²SCAN+rVV10's structures, with a value for each temperature. The spread is the range of the methods' logarithms. rev-vdW-DF2 and optB88-vdW are close kin, so their agreement shows little. Gases are ideal, with their translation, rigid rotation, symmetry number and spin. Calculated vibrations are r²SCAN+rVV10's harmonic ones, of the whole molecule and of the surface's light atoms that it engages. A small imaginary one counts as real, and any under 50 cm⁻¹ is raised to that. Vibrations from the clean face are r²SCAN+rVV10's harmonic ones for the same sort of state without the inhibitor, so they leave out any entropy that crowding takes. Estimated vibrations come from a rule of ours, which turns a gas's rigid motions into soft vibrations and is fitted to calculated ones, so their prefactors are only typical ones. On 919 calculated states, most of them outside that fit, it misses the free energy's thermal part by 12% on average (about 13-fold in a rate at 280 °C), and by far more with bulky ligands, so it's shifted to match a like calculated state where there is one. Every site is taken to cover 0.2 nm², to match the calculated one, to ignore its neighbours and to trap each molecule that strikes it while it's empty. Desorption follows from that by detailed balance. “At once” marks a constant over kT/h, about 10¹³ s⁻¹, where this theory fails and no spread is given. A reaction's rate is how fast an unreacted site is converted for good, if that were its only reaction. A product can fall back until its by-product leaves, or until a further step uses it up, which is assumed to take a second. Only the time that a site spends unreacted is counted, so a rate can exceed that step's. A reaction with no barrier, whose product lies below the bound molecule, is taken straight from the gas, with no wait as that molecule, so its rate is an upper limit. A layer's group that leaves as a molecule counts as lost only once it's in the gas. An H atom that splits off an arriving molecule on a metal is assumed not to return. The rate includes the wait for a molecule, so it can't exceed the collisions, and methods that all reach that limit may still differ on the barrier. Tunnelling, other conformers and a weakly bound molecule's free gliding are left out, so the spread isn't the whole error. These are single steps on an ideal face, and not rates of growth.", "celsius": [150, 250, 350], "pressures_Pa": {"precursor": 10, "inhibitor": 100, "co-reactant": 100}}, "surfaces": {"Ru(0001)": {"is": "bare Ru(0001)", "work_function_eV": {"r²SCAN+rVV10": 5.15}}, "SiO₂": {"is": "amorphous SiO₂ with 4.1 OH per nm²", "note": "This is one patch of 1.5 nm² of one glass, whose sites differ from each other and from other patches'. It has strained small rings, and hollows about 5 Å deep.", "its_form_here": "These are the values of another form of the surface, 0.02 eV below the prepared one in r²SCAN+rVV10, to which it relaxed once a molecule was taken off.", "slab's_band_edges_from_the_vacuum_eV": {"r²SCAN+rVV10": {"highest_filled": -7.93, "lowest_empty": -1.73}, "HSE06-D3(BJ)": {"highest_filled": -8.87, "lowest_empty": -1.54}}}}, "precursor_on_the_clean_surfaces": {"Ru(0001)": {"cell": "1.01 nm², 64 atoms before the gas, 3×3 k-points and 510 eV", "doubts": ["Some of these results are doubtful; see the notes after them."], "whole_molecule": {"held_by": "no bond or hydrogen bond, going by distances", "shortest_distances_Å": {"its H to the face's Ru": 1.97}, "its_most_stretched_bond": "C–H, by 7%", "bader_charge_of_the_bound_molecule_e": 0.05, "binding_energy_eV": {"r²SCAN+rVV10": -1.07, "rev-vdW-DF2": -0.83, "optB88-vdW": -0.94, "spread": "0.24 eV (22%)"}, "vibrations": "calculated", "desorption": {"log10_prefactor_per_second_at_250_C": 18.0, "log10_rate_constant_per_second": {"r²SCAN+rVV10": [5.3, 7.7, 9.4], "rev-vdW-DF2": [8.2, 10.1, 11.4], "optB88-vdW": [6.8, 9.0, 10.4], "spread": [2.9, 2.4, 2.0]}}}, "fastest_reaction_by_r²SCAN+rVV10_at_250_C": {"equation": "SiH₃(NiPr₂) → SiH₂(NiPr₂)* + H*", "doubts": ["Some of these results are doubtful; see the notes after them."], "sort": "scission of its Si–H bond", "bader_charge_of_the_gas's_atoms_at_its_end_e": 0.14, "reaction_energy_eV": {"r²SCAN+rVV10": -4.22, "rev-vdW-DF2": -3.67, "optB88-vdW": -3.46, "spread": "0.76 eV (18%)"}, "vibrations": "calculated", "notes_on_the_results": {"doubts": ["No barrier was found on the path to its product, so its rate is an upper limit."]}}, "log10_rate_of_the_fastest_reaction_per_site_per_second": {"r²SCAN+rVV10": [4.3, 4.3, 4.3], "rev-vdW-DF2": [4.3, 4.3, 4.3], "optB88-vdW": [4.3, 4.3, 4.3], "spread": [0.0, 0.0, 0.0]}, "other_reactions": [{"equation": "SiH₃(NiPr₂) → SiH₃* + NiPr₂*", "no_result": "DFT followed it, but its top, its product or its rate was unsound, so its values are left out. As calculated it wasn't clearly faster than those that are given, though it might be."}], "notes_on_the_results": {"doubts": ["The search for poses also met a reacted state (SiH₃(NiPr₂) → SiC₆H₁₄N* + H* + H* + H*) at about -4.6 eV in r²SCAN+rVV10, below the bound molecule and every product on the surface that is given. No path to it is given, so the molecule may be held more firmly than these values and rates suggest."]}}, "SiO₂": {"cell": "1.45 nm², 101 atoms before the gas, 1×1 k-points and 540 eV", "whole_molecule": {"held_by": "1 hydrogen bond between its N and the face's H", "shortest_distances_Å": {"its N to the face's H": 1.6}, "bader_charge_of_the_bound_molecule_e": 0.12, "binding_energy_eV": {"r²SCAN+rVV10": -1.1, "rev-vdW-DF2": -1.06, "optB88-vdW": -1.37, "HSE06-D3(BJ)": -1.13, "ωB97M-V": -1.09, "spread": "0.31 eV (28%)"}, "vibrations": "calculated", "desorption": {"log10_prefactor_per_second_at_250_C": 19.4, "log10_rate_constant_per_second": {"r²SCAN+rVV10": [7.3, 9.7, 11.2], "rev-vdW-DF2": [7.8, 10.0, 11.5], "optB88-vdW": [4.0, 7.0, 9.0], "HSE06-D3(BJ)": [6.9, 9.3, 10.9], "ωB97M-V": [7.4, 9.7, 11.3], "spread": [3.8, 3.0, 2.5]}}}, "fastest_reaction_by_r²SCAN+rVV10_at_250_C": {"equation": "O–H* + SiH₃(NiPr₂) → O–SiH₃* + HNiPr₂", "sort": "exchange of its NiPr₂ with the face's O–H", "lengths_at_its_top_Å": {"O–H, parting": 2.19, "H–N, forming": 1.02, "Si–O, forming": 1.8}, "barrier_eV": {"r²SCAN+rVV10": 0.22, "rev-vdW-DF2": 0.26, "optB88-vdW": 0.29, "HSE06-D3(BJ)": 0.21, "ωB97M-V": 0.2, "spread": "0.09 eV (41%)"}, "top_eV": {"r²SCAN+rVV10": -0.88, "rev-vdW-DF2": -0.79, "optB88-vdW": -1.09, "HSE06-D3(BJ)": -0.92, "ωB97M-V": -0.89, "spread": "0.30 eV (34%)"}, "reaction_energy_with_the_by_product_in_the_gas_eV": {"r²SCAN+rVV10": -0.7, "rev-vdW-DF2": -0.66, "optB88-vdW": -0.7, "HSE06-D3(BJ)": -0.69, "ωB97M-V": -0.69, "spread": "0.04 eV (6%)"}, "desorption_barrier_of_the_by_product_eV": {"r²SCAN+rVV10": 0.43, "rev-vdW-DF2": 0.38, "optB88-vdW": 0.67, "HSE06-D3(BJ)": 0.51, "ωB97M-V": 0.5, "spread": "0.29 eV (67%)"}, "vibrations": "calculated", "log10_prefactor_per_second_at_250_C": 12.5}, "log10_rate_of_the_fastest_reaction_per_site_per_second": {"r²SCAN+rVV10": [4.3, 3.9, 3.0], "rev-vdW-DF2": [4.2, 3.3, 2.4], "optB88-vdW": [4.3, 4.3, 4.1], "HSE06-D3(BJ)": [4.3, 4.1, 3.4], "ωB97M-V": [4.3, 4.0, 3.1], "spread": [0.1, 1.0, 1.7]}, "other_reactions": [{"equation": "O–H* + SiH₃(NiPr₂) → O–SiH₂(NiPr₂)* + H₂", "r²SCAN+rVV10": {"top_eV": 0.51, "reaction_energy_with_the_by_product_in_the_gas_eV": -1.54, "the_same_with_the_product_settled_to_a_lower_form_which_the_rates_do_not_use_eV": -1.64}}]}}, "inhibitor_on_the_clean_surfaces": {"Ru(0001)": {"cell": "1.01 nm², 64 atoms before the gas, 3×3 k-points and 510 eV", "whole_molecule": {"held_by": "3 bonds between its C and the face's Ru and 1 bond between its N and the face's Ru", "shortest_distances_Å": {"its C to the face's Ru": 2.15, "its N to the face's Ru": 2.21}, "its_most_stretched_bond": "C–C, by 4%", "bader_charge_of_the_bound_molecule_e": -0.29, "binding_energy_eV": {"r²SCAN+rVV10": -3.48, "rev-vdW-DF2": -3.03, "optB88-vdW": -2.75, "spread": "0.73 eV (21%)"}, "vibrations": "calculated", "desorption": {"log10_prefactor_per_second_at_250_C": 19.0, "log10_rate_constant_per_second": {"r²SCAN+rVV10": [-22.2, -14.3, -8.9], "rev-vdW-DF2": [-16.8, -10.0, -5.3], "optB88-vdW": [-13.5, -7.2, -3.0], "spread": [8.7, 7.1, 5.9]}}}, "fastest_reaction_by_r²SCAN+rVV10_at_250_C": {"equation": "aniline → NHPh* + H*, by N–H scission", "doubts": ["Some of these results are doubtful; see the notes after them."], "sort": "scission of its N–H bond", "lengths_at_its_top_Å": {"N–H, parting": 1.45}, "bader_charge_of_the_gas's_atoms_at_its_end_e": -1.01, "barrier_eV": {"r²SCAN+rVV10": 0.95, "rev-vdW-DF2": 0.91, "optB88-vdW": 0.94, "spread": "0.04 eV (4%)"}, "reaction_energy_eV": {"r²SCAN+rVV10": -3.47, "rev-vdW-DF2": -3.03, "optB88-vdW": -2.73, "spread": "0.74 eV (21%)"}, "vibrations": "calculated and estimated", "log10_prefactor_per_second_at_250_C": 13.3, "notes_on_the_results": {"doubts": ["By r²SCAN+rVV10 at 250 °C its H could return within a second, so its rate holds only if that H is carried off.", "Its reaction energy is that of a lower form of the product, to which no way was calculated."]}}, "log10_rate_of_the_fastest_reaction_per_site_per_second": {"r²SCAN+rVV10": [4.1, 5.3, 5.3], "rev-vdW-DF2": [4.6, 5.3, 5.3], "optB88-vdW": [4.2, 5.3, 5.3], "spread": [0.5, 0.0, 0.0]}, "other_reactions": [{"equation": "aniline → C₆H₆N* + H*, by C–H scission", "r²SCAN+rVV10": {"reaction_energy_eV": -3.14}}]}, "SiO₂": {"cell": "1.45 nm², 101 atoms before the gas, 1×1 k-points and 540 eV", "whole_molecule": {"held_by": "1 hydrogen bond between its N and the face's H", "shortest_distances_Å": {"its N to the face's H": 1.73}, "bader_charge_of_the_bound_molecule_e": 0.11, "binding_energy_eV": {"r²SCAN+rVV10": -1.13, "rev-vdW-DF2": -1.03, "optB88-vdW": -1.3, "HSE06-D3(BJ)": -1.16, "ωB97M-V": -1.17, "spread": "0.27 eV (24%)"}, "vibrations": "calculated", "desorption": {"log10_prefactor_per_second_at_250_C": 17.4, "log10_rate_constant_per_second": {"r²SCAN+rVV10": [5.1, 7.5, 9.0], "rev-vdW-DF2": [6.3, 8.5, 9.9], "optB88-vdW": [3.1, 5.8, 7.7], "HSE06-D3(BJ)": [4.7, 7.2, 8.8], "ωB97M-V": [4.7, 7.1, 8.7], "spread": [3.2, 2.7, 2.2]}}}, "fastest_reaction_by_r²SCAN+rVV10_at_250_C": {"equation": "OH* + aniline → NHPh* + H₂O", "doubts": ["Some of these results are doubtful; see the notes after them."], "sort": "condensation of its N–H with the face's O–H group", "lengths_at_its_top_Å": {"N–H, parting": 1.34, "O–H, parting": 1.34, "Si–N, forming": 1.85, "H–O, forming": 1.18}, "barrier_eV": {"r²SCAN+rVV10": 1.66, "rev-vdW-DF2": 1.54, "optB88-vdW": 1.68, "HSE06-D3(BJ)": 1.67, "ωB97M-V": 1.8, "spread": "0.26 eV (16%)"}, "desorption_barrier_of_the_by_product_eV": {"r²SCAN+rVV10": 0.5, "rev-vdW-DF2": 0.38, "optB88-vdW": 0.46, "HSE06-D3(BJ)": 0.39, "ωB97M-V": 0.47, "spread": "0.12 eV (24%)"}, "vibrations": "calculated", "log10_prefactor_per_second_at_250_C": 11.8, "notes_on_the_results": {"doubts": ["An approximate top stands in for its transition state, so its rate is rough.", "Its top is a saddle that a separate search of ours found, and wasn't converged again here."]}}, "log10_rate_of_the_fastest_reaction_per_site_per_second": {"r²SCAN+rVV10": [-6.4, -4.9, -4.1], "rev-vdW-DF2": [-5.8, -4.7, -4.0], "optB88-vdW": [-6.5, -3.6, -3.0], "HSE06-D3(BJ)": [-6.5, -4.7, -4.0], "ωB97M-V": [-8.1, -5.9, -5.0], "spread": [2.3, 2.3, 2.0]}, "other_reactions": [{"equation": "aniline → NHPh* + H*, by N–H scission, opening one of the face's Si–O bonds", "r²SCAN+rVV10": {"reaction_energy_eV": -0.46}, "notes_on_the_results": {"doubts": ["At 250 °C its product mostly falls back."]}}]}}, "inhibitor_layers": {"Ru(0001)": {"form": "a layer of C₆H₆N from aniline, held by N–Ru and C–Ru bonds (aniline → C₆H₆N* + ½ H₂)", "molecules_in_the_cell": 3, "molecules_per_nm2": 1.9, "height_Å": 2.6, "bonds_to_the_face": {"N–Ru": {"for_each_molecule": 1.0, "mean_Å": 2.14}, "C–Ru": {"for_each_molecule": 4.7, "mean_Å": 2.28}}, "share_of_the_face_hidden_from_above": 0.74, "widest_opening_from_above_Å": 3.6, "widest_opening_with_one_missing_Å": 6.8, "energy_of_adding_the_first_eV": {"r²SCAN+rVV10": -2.85, "rev-vdW-DF2": -2.47, "optB88-vdW": -2.26, "spread": "0.59 eV (21%)"}, "loss_by_H₂O": {"equation": "C₆H₆N* + H₂O → aniline + OH*", "doubts": ["Some of these results are doubtful; see the notes after them."], "top_eV": {"rev-vdW-DF2": -0.77, "optB88-vdW": -0.76}, "note": "In r²SCAN+rVV10 its top is crossed far faster than this, and the rate is set by the escape of what leaves.", "reaction_energy_with_the_by_product_adsorbed_eV": {"rev-vdW-DF2": -0.86, "optB88-vdW": -0.87}, "reaction_energy_with_the_by_product_in_the_gas_eV": {"r²SCAN+rVV10": 2.12, "rev-vdW-DF2": 1.84, "optB88-vdW": 1.59, "spread": "0.53 eV (25%)"}, "the_same_with_the_product_settled_to_a_lower_form_which_the_rates_do_not_use_eV": {"r²SCAN+rVV10": 1.93, "rev-vdW-DF2": 1.71, "optB88-vdW": 1.5, "spread": "0.43 eV (22%)"}, "vibrations": "calculated", "notes_on_the_results": {"doubts": ["The layer is crowded, in that its weakest molecule gains 0.5 eV less than a lone one in r²SCAN+rVV10. Any one molecule's loss can relieve that, so a fast loss may only thin the layer."]}}}, "SiO₂": {"form": "a layer of C₆H₆N from aniline, held by N–Si bonds, in place of some of the face's OH (aniline + OH* → C₆H₆N* + H₂O)", "molecules_in_the_cell": 5, "molecules_per_nm2": 3.4, "height_Å": 3.9, "bonds_to_the_face": {"N–Si": {"mean_Å": 1.7}}, "hydrogen_bonds": {"the face's O–H to its N": {"for_each_molecule": 0.2, "mean_Å": 1.78}, "its N–H to the face's O": {"for_each_molecule": 0.2, "mean_Å": 2.17}}, "share_of_the_face_hidden_from_above": 0.81, "widest_opening_from_above_Å": 3.2, "widest_opening_with_one_missing_Å": 4.3, "energy_of_adding_the_first_eV": {"r²SCAN+rVV10": 0.11, "rev-vdW-DF2": 0.12, "optB88-vdW": -0.07, "HSE06-D3(BJ)": -0.05, "ωB97M-V": 0.0, "spread": "0.19 eV (173%)"}, "notes_on_the_results": {"doubts": ["By r²SCAN+rVV10 this form wouldn't be taken up in 100 s at 100 Pa and then stay for a second, between 100 and 300 °C, so the layer may not form.", "At 200 °C, with the inhibitor at 100 Pa and what it gives off at 0.1 Pa, this layer's free energy is about 0.4 eV a cell above that of a layer of 1 molecule, by r²SCAN+rVV10 and a lone molecule's thermal terms. So it would fill only with more of the inhibitor, or less of that gas."]}}}, "precursor_on_a_full_layer": {"Ru(0001)": {"cell": "1.57 nm², with 139 atoms in the slab and its layer, 2×2 k-points and a cutoff of 510 eV", "not_searched": ["No further reaction was searched, since in the learned potential the precursor reacts freely with the face itself."], "whole_molecule": {"held_by": "bonding of its Si to the face's Ru and bonding of its H to the face's Ru", "shortest_distances_Å": {"its Si to the face's Ru": 2.34}, "height_of_its_Si_above_the_undisturbed_layer's_highest_heavy_atom_Å": -0.4, "bader_charge_of_the_bound_molecule_e": 0.14, "binding_energy_eV": {"r²SCAN+rVV10": -3.36, "rev-vdW-DF2": -2.81, "optB88-vdW": -2.66, "spread": "0.70 eV (21%)"}, "vibrations": "estimated", "desorption": {"log10_prefactor_per_second_at_250_C": 18.0, "log10_rate_constant_per_second": {"r²SCAN+rVV10": [-22.4, -14.7, -9.4], "rev-vdW-DF2": [-15.8, -9.3, -4.9], "optB88-vdW": [-14.1, -7.9, -3.8], "spread": [8.3, 6.8, 5.6]}}}, "fastest_reaction_by_r²SCAN+rVV10_at_250_C": {"equation": "SiH₃(NiPr₂) → its products* (Si–H parted)", "doubts": ["Some of these results are doubtful; see the notes after them."], "sort": "the reaction of a pose as DFT relaxed it", "reaction_energy_eV": {"r²SCAN+rVV10": -3.51, "rev-vdW-DF2": -2.99, "optB88-vdW": -2.86, "spread": "0.65 eV (19%)"}, "vibrations": "estimated", "notes_on_the_results": {"doubts": ["No barrier was found on the path to its product, so its rate is an upper limit.", "That nothing hinders its way from the gas is the learned potential's finding alone."]}}, "log10_rate_of_the_fastest_reaction_per_site_per_second": {"r²SCAN+rVV10": [4.3, 4.3, 4.3], "rev-vdW-DF2": [4.3, 4.3, 4.3], "optB88-vdW": [4.3, 4.3, 4.3], "spread": [0.0, 0.0, 0.0]}, "other_reactions": [{"equation": "SiH₃(NiPr₂) → SiH₂(NiPr₂)* + H*", "r²SCAN+rVV10": {"top_eV": -3.37, "reaction_energy_eV": -3.51}}]}, "SiO₂": "It wasn't calculated, since this layer isn't shown to stay at any of these temperatures, by any of the methods."}, "precursor_on_a_layer_with_one_molecule_missing": {"Ru(0001)": {"cell": "1.57 nm², with 126 atoms in the slab and its layer, 2×2 k-points and a cutoff of 510 eV", "not_searched": ["No further reaction was searched, since in the learned potential the precursor reacts freely with the face itself."], "whole_molecule": {"held_by": "bonding of its Si to the face's Ru and bonding of its H to the face's Ru", "shortest_distances_Å": {"its Si to the face's Ru": 2.3}, "height_of_its_Si_above_the_undisturbed_layer's_highest_heavy_atom_Å": -0.4, "bader_charge_of_the_bound_molecule_e": 0.27, "binding_energy_eV": {"r²SCAN+rVV10": -3.83, "rev-vdW-DF2": -3.27, "optB88-vdW": -3.11, "spread": "0.72 eV (19%)"}, "vibrations": "estimated", "desorption": {"log10_prefactor_per_second_at_250_C": 18.0, "log10_rate_constant_per_second": {"r²SCAN+rVV10": [-28.0, -19.2, -13.2], "rev-vdW-DF2": [-21.3, -13.8, -8.7], "optB88-vdW": [-19.4, -12.2, -7.4], "spread": [8.6, 7.0, 5.8]}}}, "fastest_reaction_by_r²SCAN+rVV10_at_250_C": {"equation": "SiH₃(NiPr₂) → SiH₂(NiPr₂)* + H*, where the product has changes beyond this equation (2 more H parted from the Si)", "doubts": ["Some of these results are doubtful; see the notes after them."], "sort": "scission of its Si–H bond", "reaction_energy_eV": {"r²SCAN+rVV10": -4.5, "rev-vdW-DF2": -3.99, "optB88-vdW": -3.79, "spread": "0.71 eV (16%)"}, "vibrations": "from the clean face and estimated", "notes_on_the_results": {"doubts": ["No barrier was found on the path to its product, so its rate is an upper limit.", "That nothing hinders its way from the gas is the learned potential's finding alone.", "Other bonds changed too, or an inhibitor was pushed up, and the energies include that."]}}, "log10_rate_of_the_fastest_reaction_per_site_per_second": {"r²SCAN+rVV10": [4.3, 4.3, 4.3], "rev-vdW-DF2": [4.3, 4.3, 4.3], "optB88-vdW": [4.3, 4.3, 4.3], "spread": [0.0, 0.0, 0.0]}, "other_reactions": [{"equation": "SiH₃(NiPr₂) → its products* (Si–H parted)", "doubts": ["Some of these results are doubtful; see the notes after them."], "r²SCAN+rVV10": {"reaction_energy_eV": -4.17}, "notes_on_the_results": {"doubts": ["No barrier was found.", "That nothing hinders its way from the gas is the learned potential's finding alone."]}}]}, "SiO₂": "It wasn't calculated, since this layer isn't shown to stay at any of these temperatures, by any of the methods."}, "comparison": {"about": "These are calculated steps on ideal slabs, and no forecast of whether or where a film grows, even where the methods agree. A rule that we built on such steps called 22 of 50 published cases of selective deposition rightly (44%), where always saying “no selectivity” gets 25. What follows comes from the same states as the rates above. The precursor's uptake is how often an empty site gains it for at least a second. Where the bound molecule stays that long, every collision is assumed to count, less any that a calculated saddle before that state turns back. Otherwise it's the collisions times the chance of its likeliest reaction that leaves its central atom there. It has a range where a product can fall back or carry that atom off, or where the whole molecule, if it ignored its neighbours, would fill most sites but leaves within a second, as the further step that uses that state up takes a second or no time. Where r²SCAN+rVV10 has a by-product leave within that second, its calculated exit is the further step, and gives no range. By our own criterion the inhibitor stays where a lone molecule takes the layer's form within 100 s at 100 Pa, and then can't return to the gas within a second. A form that loses an H to a metal, or an acidic one to a bare metallic nitride's N or a metal's adsorbed O (whose hop to the metal is assumed), stays instead unless it's over 0.2 eV uphill in free energy, with that H adsorbed or gone as H₂ at 0.1 Pa, and always where we lack the H's energy. The layer is then taken to be complete, unless heat removes one of its molecules, or takes one over the top of a scission on a metal (other than a β hydrogen's), within a second, which may only thin it, and the precursor then has no rate. Nor has it where a form that wouldn't last crosses such a top, or loses one of two fragments other than H, sooner than it returns to the gas. Otherwise, where no form stays the surface is taken to be clean, though a few molecules may still break there, and where only another form does, whose layer wasn't calculated, the precursor has no rate. A layer is full by our own cut-off on what a further molecule gains, and a missing molecule's site is as it was before the inhibitor came. Further bonds, cross-links and reactions of a molecule's leftover ligands are left out, and only a few sorts of loss were searched. A form that has given off a by-product is assumed not to return, though on a hydroxylated oxide it might, by taking a neighbouring OH's proton.", "the_inhibitor's_fate": {"Ru(0001)": {"note": "These leave out its decomposition, which has no calculated rate.", "r²SCAN+rVV10": ["stays unless it decomposes", "stays unless it decomposes", "stays unless it decomposes"], "rev-vdW-DF2": ["stays unless it decomposes", "stays unless it decomposes", "stays unless it decomposes"], "optB88-vdW": ["stays unless it decomposes", "stays unless it decomposes", "stays unless it decomposes"]}, "SiO₂": {"r²SCAN+rVV10": ["reacts too slowly to stay", "reacts too slowly to stay", "reacts too slowly to stay"], "rev-vdW-DF2": ["reacts too slowly to stay", "reacts too slowly to stay", "reacts too slowly to stay"], "optB88-vdW": ["reacts too slowly to stay", "reacts too slowly to stay", "reacts too slowly to stay"], "HSE06-D3(BJ)": ["reacts too slowly to stay", "reacts too slowly to stay", "reacts too slowly to stay"], "ωB97M-V": ["reacts too slowly to stay", "reacts too slowly to stay", "reacts too slowly to stay"]}}, "log10_of_the_precursor's_uptake_on_Ru(0001)_over_that_on_SiO₂": {"without the inhibitor": {"r²SCAN+rVV10": [0.0, 0.4, 1.2], "rev-vdW-DF2": [0.1, 1.0, 1.9], "optB88-vdW": [0.0, 0.0, 0.1], "spread": [0.1, 1.0, 1.8]}}, "at_250_C": {"the inhibitor": "By r²SCAN+rVV10, on Ru(0001) the inhibitor stays unless it decomposes, and on SiO₂ it reacts too slowly to stay. On Ru(0001) one more molecule would still lower the free energy, by about 0.2 eV, so a real layer may be denser, and may block better. On Ru(0001) no rate is given for the layer's loss by heat. On SiO₂ the inhibitor would react in about 10^4.9 s, so a longer dose or a slightly lower barrier would leave some of it. On SiO₂ the inhibitor's own barrier is rough, as its top is no saddle.", "without the inhibitor": "By r²SCAN+rVV10, on Ru(0001) the precursor is taken up by reacting (SiH₃(NiPr₂) → SiH₂(NiPr₂)* + H*), at about 10^4 s⁻¹. On Ru(0001) DFT didn't search for a barrier on the way to that path's start, so the rate may be too high. On SiO₂ the precursor is taken up by reacting (O–H* + SiH₃(NiPr₂) → O–SiH₃* + HNiPr₂), at about 10^4 s⁻¹. Its calculated uptake is within tenfold on the two by r²SCAN+rVV10 and optB88-vdW, but at least tenfold faster on Ru(0001) by rev-vdW-DF2. It's over 1 s⁻¹ on both by all 3 methods."}}, "run_times": {"about": "Measured hours of all the calculations that this pair draws on, most of which other records share. A card is a GPU.", "programs": ["dft", "dft", "PET-MAD-S 1.6.0", "simple-dftd3 1.7"], "r²SCAN+rVV10": {"core_hours": 1201.98}, "rev-vdW-DF2": {"core_hours": 131.57}, "optB88-vdW": {"core_hours": 141.23}, "HSE06-D3(BJ)": {"core_hours": 20.43, "card_hours": 0.09}, "ωB97M-V": {"core_hours": 66.97, "card_hours": 0.17}, "searches, and other runs": {"core_hours": 383.28, "card_hours": 0.23}}}